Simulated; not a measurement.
{"material": "amorphous Al₆₂Hf₂₄Mg₁₄ oxide", "nominal_atomic_percent": {"Al": 24.31, "Hf": 9.41, "Mg": 5.49, "O": 60.78}, "how_its_cells_were_made": "The learned potential PET-MAD-S 1.6 cooled 6 melts of about 99 atoms (starting temperature 3800 to 4400 K) at 83 to 97 K/ps, with its pressure corrected to DFT's, to 45% of their starting temperature, and then to 300 K in a few ps. VASP, in r²SCAN+rVV10 without spin, then relaxed each glass's atoms and volume at 0 K. Springs kept the hot anions from pairing. So fast a quench leaves more disorder than a real glass has, and the composition may really crystallise or unmix.", "cell": "Number 2 of 6. One cell's values scatter about the glass's.", "atoms_in_the_cell": {"Al": 24, "Hf": 10, "Mg": 5, "O": 61}, "structure": {"method": "A learned potential's quench, last relaxed in r²SCAN+rVV10 by our DFT code.", "cubic_cell_side_angstrom": 10.533, "positions_angstrom": {"Al": [[2.15, 3.05, 10.15], [4.05, 6.38, 7.02], [6.02, 4.62, 3.17], [3.06, 5.07, 2.81], [4.32, 0.33, 6.46], [3.18, 2.28, 4.61], [7.67, 7.41, 8.76], [6.04, 0.83, 8.42], [1.06, 10.38, 10.47], [8.71, 1.42, 9.8], [2.12, 10.07, 4.48], [7.07, 9.26, 6.25], [4.73, 7.73, 9.69], [2.12, 7.06, 4.68], [3.7, 0.0, 9.82], [2.29, 8.51, 7.68], [4.74, 4.71, 0.22], [8.59, 2.77, 2.06], [0.53, 4.71, 0.9], [6.16, 2.64, 5.73], [9.61, 7.97, 0.45], [9.32, 0.13, 2.19], [1.78, 1.5, 1.92], [9.39, 9.9, 8.19]], "Hf": [[7.15, 4.31, 8.34], [7.88, 8.0, 2.93], [1.39, 0.79, 7.29], [4.93, 8.04, 3.7], [10.08, 8.7, 5.43], [9.45, 1.62, 5.22], [0.02, 6.14, 8.54], [9.81, 5.33, 5.49], [2.12, 7.25, 0.29], [6.73, 6.25, 5.67]], "Mg": [[7.99, 5.12, 0.77], [3.72, 3.06, 7.92], [1.92, 4.28, 5.89], [10.49, 3.14, 8.34], [6.7, 9.6, 0.48]], "O": [[3.81, 3.5, 9.91], [4.69, 1.66, 5.31], [10.09, 1.59, 7.18], [0.77, 8.74, 0.57], [0.91, 4.36, 9.72], [7.77, 0.31, 8.79], [5.88, 10.27, 6.96], [6.11, 8.69, 2.17], [0.54, 0.21, 5.16], [8.65, 3.03, 9.11], [5.96, 4.18, 4.88], [5.45, 0.24, 10.02], [6.44, 7.98, 9.83], [10.11, 7.05, 6.76], [0.31, 4.66, 7.18], [8.47, 5.84, 9.04], [2.97, 3.88, 4.06], [1.9, 5.64, 1.6], [4.07, 7.91, 8.08], [6.67, 8.59, 4.71], [2.17, 10.0, 8.91], [2.43, 1.12, 3.5], [0.42, 0.48, 1.57], [3.35, 4.77, 7.09], [9.23, 1.6, 3.19], [3.34, 6.73, 3.42], [9.16, 9.47, 3.65], [2.58, 0.9, 0.4], [4.11, 1.02, 8.11], [8.71, 9.86, 6.46], [10.2, 0.41, 9.49], [8.04, 4.84, 6.5], [1.67, 7.25, 8.88], [9.56, 4.03, 1.35], [1.23, 8.51, 4.26], [8.32, 1.38, 0.95], [2.3, 2.27, 6.13], [6.08, 2.62, 7.61], [4.62, 4.63, 2.03], [2.46, 7.28, 6.36], [1.72, 2.22, 8.68], [7.29, 7.73, 7.09], [1.07, 5.68, 4.63], [6.39, 4.63, 10.2], [4.87, 6.93, 5.52], [7.23, 3.81, 2.29], [9.16, 8.33, 9.19], [3.74, 9.48, 4.04], [0.08, 6.43, 0.14], [1.62, 3.13, 1.32], [10.04, 3.44, 4.93], [2.79, 10.03, 6.29], [7.53, 1.7, 5.43], [5.8, 5.65, 7.56], [8.78, 6.94, 4.61], [8.62, 9.32, 1.21], [3.62, 8.8, 0.08], [6.46, 6.32, 3.47], [4.01, 6.29, 10.42], [8.52, 6.87, 1.42], [0.47, 9.35, 7.31]]}}, "density": {"method": "The volume that VASP's r²SCAN+rVV10 gave after the learned potential's quench.", "known_error": "It was 4% from the measured density (root mean square) in 45 oxide glasses and dense films.", "g_per_cm3": 5.02}, "thermal_conductivity": {"method": "Calculated by the harmonic theory of Allen and Feldman, in r²SCAN+rVV10 without spin, by our plane-wave PAW DFT code. That relaxed the cell's atoms again at its volume, to 0.003 eV/Å, and found its force constants by perturbation theory, at 500 eV and Γ. They were interpolated to 4×4×4 wavevectors, with the long-ranged forces of the Born charges. A mode's diffusivity sums its couplings to the others by the heat flux, and we gave that sum's delta function a Gaussian's standard deviation of 1.4 meV, which is four spacings of the lower half of the modes. The modes have Bose–Einstein statistics, and the structure is frozen at every temperature. Anharmonicity, the long free paths of sound waves, any electrons' heat and a film's interfaces are left out.", "known_error": "It usually reads low, and it failed its check on films. For about 55 bulk oxide glasses at room temperature, it gave a median 0.8 of the measured value, and 0.65 to 1.1 for eight in ten. About a quarter of those were measured as diffusivities, which we multiplied by our own heat capacities. For 19 oxide and nitride films the median was 0.8 too, but that range was 0.5 to 1.6, and it predicted the changes between one laboratory's films no better than assuming none. In–Zn and In–Ga–Zn oxides read 0.45 to 0.75, and no oxide of Hf or Zr could be checked. Other temperatures are nearly unchecked, and the cold values can be much lower still, as Si₃N₄'s was at 100 K.", "at_300_k_w_per_m_k": 1.01, "along_x_y_and_z_at_300_k_w_per_m_k": [1.07, 1.05, 0.906], "by_temperature_w_per_m_k": {"100 K": 0.392, "150 K": 0.612, "200 K": 0.784, "250 K": 0.912, "300 K": 1.01, "400 K": 1.13, "500 K": 1.2, "600 K": 1.24}}, "dielectric_response": {"method": "Perturbation theory in r²SCAN+rVV10 by our DFT code, on a shifted 2×2×2 mesh, with the ions' part from the harmonic modes at Γ. One soft mode can dominate that part in a cell.", "known_error": "These weren't themselves checked against measurements. In 356 oxide cells both constants were a median 2% above those of a method in VASP, whose static constant erred by about 25% against measured oxides. That one was 1.6 to 1.8 times too high for five of nine films with much La or Zr, and only 0.4 to 0.6 of the four highest measured constants, those of Nb₂O₅, SrTa₂O₆, LaLuO₃ and a bismuth borate.", "electronic_dielectric_constant": 3.16, "static_dielectric_constant": 10.5, "mean_born_charges_e": {"Al": 2.81, "Hf": 4.47, "Mg": 2.07, "O": -2.01}}, "run_times": ["r²SCAN+rVV10 relaxation, perturbation theory with a field and Allen–Feldman sums in our DFT code (100 atoms): 442 s on 16 vCPUs (AMD EPYC)."]}